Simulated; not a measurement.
{"formula": "KPbBiBr6", "space_group": "P-31c", "property": "spin–orbit splittings at the band edges", "method": {"name": "r²SCAN with spin–orbit coupling", "program": "dft", "known_error": "In our tests on 11 semiconductors with no atom heavier than tellurium, r²SCAN's split-off energies were typically 5% under the measured ones (in Carrier and Wei, arXiv:cond-mat/0403409), while its gaps are usually too narrow, and its spin splittings have had only one test against measurement (Sakano et al., arXiv:1205.3005)."}, "notes": ["The bands, and so the gap, were made self-consistent with spin–orbit coupling, with no atom moved.", "The crystal has an inversion, which with time reversal keeps every level twofold, so no band's spins are split.", "The remaining notes are on the crystal's structure and ground state.", "Without spin–orbit coupling, the gap in r²SCAN+rVV10 of a compound of Pb, Bi or Po can be far wider than the real one, as it is in PbTe and Bi₂Te₃.", "With spin–orbit coupling a gap in r²SCAN+rVV10 is usually too narrow, so it needn't be nearer the real one than the gap without."], "structure": {"cell": {"a": 7.566, "c": 13.587}, "sites": [["K", "2b", 0, 0, 0], ["Pb", "2c", "1/3", "2/3", 0.25], ["Bi", "2d", "2/3", "1/3", 0.25], ["Br", "12i", 0.0158, 0.3716, 0.6257]], "relaxed_in": "r²SCAN+rVV10", "starting_structure": "a calculated one from the Alexandria database"}, "values": {"r²SCAN_gap_without_the_coupling_eV": 3.36, "r²SCAN_gap_with_the_coupling_eV": 2.48, "valence_top_at": "Γ", "conduction_bottom_at": "Γ", "valence_spin_splitting_meV": 0, "valence_spin_splitting_coefficient_α_eV_Å": 0, "conduction_spin_splitting_meV": 0, "conduction_spin_splitting_coefficient_α_eV_Å": 0}, "ground_state": {"method": "r²SCAN+rVV10", "program": "dft", "energy_above_hull_meV_per_atom": 33, "magnetic_order": "none"}, "notes_on_the_results": {"notes": ["Without the coupling, neither edge is a threefold level that lies clear of the other bands, so no split-off energy is given."]}, "run_times": {"this_property": ["r²SCAN single point, 2 runs (18 atoms): 6 s (18 k-points) and 10 s (75 k-points) on 4 vCPUs (AMD EPYC).", "r²SCAN single point with band energies (18 atoms, 18 k-points, bands at 30 k-points): 9 s on 16 vCPUs (Intel Xeon).", "r²SCAN single point with band energies (18 atoms, 18 k-points, bands at 3 k-points): 6 s on 4 vCPUs (AMD EPYC).", "r²SCAN+SOC single point with band energies (18 atoms, 18 k-points, with a search for the band edges over many further k-points): 8 s on 16 vCPUs (AMD EPYC).", "Together these used 6.0 vCPU-minutes."]}}